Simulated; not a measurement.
{"formula": "Ti3S", "space_group": "I-4", "property": "Bader charges", "method": {"name": "r²SCAN, with Bader's analysis of the density", "program": "our DFT code", "known_error": "In our tests on over 100 crystals, our DFT code's and VASP's mean charges of an element differed by 0.01 e in the median, and by about 0.3 e at most, in perchlorates, where our DFT code's match a calculation with all the electrons."}, "notes": ["Sites are numbered by element in the order of the structure's list, and are given only where an element's atoms differ by 0.05 e or more.", "A Bader charge is not an oxidation state: in a salt it's usually smaller, and in an alloy it also counts how the atoms share the space.", "Our own script averages the atoms' charges, and gives any maximum of the density on a bond between two like atoms of a non-metal or metalloid to those atoms.", "Electrons between the atoms, as in an electride, count as an atom's unless the density has a maximum there."], "caution": "The crystal's structure or ground state is in some doubt; see the notes after the results.", "values": {"mean_charges_e": {"Ti": 0.61, "S": -1.84}, "charges_of_unlike_sites_e": {"Ti1": 0.82, "Ti2": 0.53, "Ti3": 0.49}, "mean_basin_volumes_Å3": {"Ti": 13.5, "S": 19.3}}, "structure": {"cell": {"a": 9.913, "c": 4.867}, "sites": [["Ti", "8g", 0.0225, 0.1382, 0.2297], ["Ti", "8g", 0.0841, 0.605, 0.0222], ["Ti", "8g", 0.1805, 0.7173, 0.5049], ["S", "8g", 0.0389, 0.2088, 0.7252]], "relaxed_in": "r²SCAN", "starting_structure": "a guess, made by putting other elements into a known structure and scaling its cell"}, "ground_state": {"method": "r²SCAN", "program": "our DFT code", "energy_above_hull_meV_per_atom": 24, "magnetic_order": "none"}, "notes_on_the_results": {"notes": ["The remaining notes are on the crystal's structure and ground state.", "The crystal lies 24 meV per atom above another structure of this formula, one from Alexandria in space group Cmcm."]}, "run_times": {"this_property": ["Our DFT code, r²SCAN single point with Bader charges (16 atoms, 375 k-points): 25 s on 16 vCPUs (AMD EPYC)."]}}